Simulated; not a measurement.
{"formula": "Ce2SnO2", "space_group": "I4/mmm", "property": "band gap", "method": {"name": "HSE06, without phonons or spin–orbit coupling", "program": "dft", "known_error": "In our tests HSE06 left no gap in two magnets that are measured to have one of about 1 eV or more."}, "notes": ["The calculation keeps the crystal's symmetry, so it could miss a gap that needs orbitals or charges to order, or atoms to pair.", "The remaining notes are on the crystal's structure and ground state.", "r²SCAN leaves the 4f electron of trivalent Ce at the Fermi level, which can make an insulator a metal. A partly filled 4f shell has several states in r²SCAN, and a calculation can end in one that is up to 0.1 eV per atom above the lowest.", "Without a U, r²SCAN can turn an insulating oxide or halide with moments into a metal.", "r²SCAN can give a metal moments that are too large, or that the real one lacks, and can choose the wrong order."], "values": {"band_gap_eV": 0.0, "sizes_of_the_largest_moments_within_atomic_spheres_μB": {"Ce": 0.87}}, "structure": {"cell": {"a": 3.964, "c": 13.681}, "sites": [["Ce", "4e", 0, 0, 0.3387], ["Sn", "2a", 0, 0, 0], ["O", "4d", 0, 0.5, 0.25]], "relaxed_in": "r²SCAN", "starting_structure": "a calculated one, made by putting other elements into a structure from the Materials Project or the Crystallography Open Database and relaxing it with the learned potential PET-OMat"}, "ground_state": {"method": "r²SCAN", "program": "dft", "energy_above_hull_meV_per_atom": 0, "band_gap_eV": 0.0, "band_gap_with_spin_orbit_eV": 0.0, "magnetic_order": "antiferromagnetic"}, "run_times": {"this_property": ["HSE06 single point with band energies, 2 runs (5 atoms, 147 k-points, bands at 6 k-points, spin-polarised): 1.8 to 3.3 min each on 16 vCPUs (AMD EPYC).", "PBEsol+U single point, 2 runs (5 atoms, 32 k-points, spin-polarised): 8 to 21 s each on 4 vCPUs.", "PBEsol+U search for the lowest filling of the orbitals (5 atoms, 32 k-points, spin-polarised, light settings): 11 s on 4 vCPUs (Intel Xeon).", "Together these used 83 vCPU-minutes."]}}